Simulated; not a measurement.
{"formula": "CsCaPuBr6", "space_group": "P-31c", "property": "phonon spectrum", "method": {"name": "harmonic phonons by finite displacements in r²SCAN+rVV10", "program": "The DFT code for the forces and phonopy 4.13 for the interpolation, with our own scripts for the force constants and sums", "known_error": "Our tests against measurement had no spectrum whose electrons changed their state."}, "notes": ["The vibrations are calculated without spin–orbit coupling, which can shift them with such heavy atoms.", "We haven't tested the vibrations of any compound of Np, Pu, Am or Cm against measurement.", "The remaining notes are on the crystal's structure and ground state.", "A partly filled 5f shell has several states in r²SCAN, and a calculation can end in one that is up to 0.1 eV per atom above the lowest, with another gap and another ranking of the magnetic orders.", "r²SCAN puts the filled 5f levels of plutonium too high and the empty ones too low, so the real gap may be much wider than r²SCAN's, as it was by 1.5 to 2 eV in our tests of three dioxides.", "With spin–orbit coupling a gap in r²SCAN+rVV10 is usually too narrow, so it needn't be nearer the real one than the gap without.", "r²SCAN+rVV10 can choose the wrong magnetic order, or give one to a crystal that really has none."], "caution": "Some of these results are doubtful; see the notes after them.", "structure": {"cell": {"a": 7.544, "c": 14.911}, "sites": [["Cs", "2b", 0, 0, 0], ["Ca", "2c", "1/3", "2/3", 0.25], ["Pu", "2d", "2/3", "1/3", 0.25], ["Br", "12i", 0.0007, 0.3851, 0.6376]], "relaxed_in": "r²SCAN+rVV10", "starting_structure": "a calculated one from the Alexandria database"}, "values": {"has_imaginary_modes": null, "highest_frequency_cm-1": null, "mean_frequency_cm-1": null, "zero_point_energy_meV_per_atom": null, "vibrational_entropy_J_per_K_mol_atoms": null, "isochoric_heat_capacity_J_per_K_mol_atoms": null}, "ground_state": {"method": "r²SCAN+rVV10", "program": "dft", "energy_above_hull_meV_per_atom": 47, "magnetic_order": "ferromagnetic", "kind_of_order_is_decided_in_this_method": false}, "notes_on_the_results": {"notes": ["The spectrum isn't settled, since shifts of the atoms by about 0.003 Å changed the energy or the moments by more than harmonic forces allow.", "So the following numbers, which the forces give all the same, don't count as values. They may be far off, and show neither that the crystal is stable nor that it would distort. They were found by frozen waves at 6 distinct wavevectors, interpolated by phonopy from a superlattice that is at least 15 Å across. Its magnetic state has less symmetry than its space group, as has any distortion that comes with it, which can split modes, and where it makes two kinds of one named point, the softer is listed. The lowest mode is 138i cm⁻¹ at L.", "At Γ the optical modes are at 11, 14, 22, 22, 25, 25, 27, 32, 33, 40, 46, 47, 47, 50, 51, 52, 52, 53, 54, 56, 58, 64, 79, 89, 90, 93, 94, 101, 103, 103, 104, 126, 127, 129, 129, 130, 131, 142, 144, 149, 150, 150, 154, 156, 157, 199, 199, 200, 201, 208 and 224 cm⁻¹. That is without the field of a longitudinal wave, which raises no mode above the highest. The whole spectrum's top is 247 cm⁻¹.", "On the zone's boundary, where a wave doubles the cell, the lowest mode at each point is 138i cm⁻¹ at L, 138i cm⁻¹ at A and 126i cm⁻¹ at M.", "With every imaginary mode, which is 17.0% of all, taken as a real one of the same size, the sums over the zone give a mean frequency of 103 cm⁻¹, a zero-point energy of 19.2 meV per atom, and at 298 K an entropy of 47.9 and a heat capacity of 24.3 J/(K·mol of atoms).", "The remaining notes are on the crystal's structure and ground state.", "The ground state's moments on plutonium are the spins alone, without the orbital moments that spin–orbit coupling brings. The real moments on plutonium, and their order, may be quite different, or they may vanish.", "The magnetic order is undecided, since the lowest states are too close to rank with confidence.", "A distortion to a lower symmetry strains the crystal by up to 0.7% and shifts atoms by up to 0.04 Å, which is averaged out in the structure that is given."]}, "run_times": {"this_property": ["r²SCAN+rVV10 single point, 134 runs (spin-polarised): from 5.4 min (18 atoms, 32 k-points) to 4.5 h (36 atoms, 16 k-points) on 16 vCPUs, summing to 162 h.", "r²SCAN+rVV10 single point, 3 runs (36 atoms, 16 k-points, spin-polarised): 23 to 53 min each on 32 vCPUs, summing to 2.0 h.", "PBEsol+U single point, 3 runs (spin-polarised): from 59 s to 3.2 min (both of those: 36 atoms, 12 k-points) on 16 vCPUs (Intel Xeon), summing to 5.4 min.", "PBEsol+U search for the lowest filling of the orbitals (36 atoms, 2 k-points, spin-polarised, light settings): 8.8 min on 4 vCPUs (Intel Xeon).", "PBEsol+U relaxation, 2 runs (36 atoms, spin-polarised): 11 min (36 k-points, 2 steps) and 41 min (12 k-points, 17 steps) on 16 vCPUs (Intel Xeon).", "PBEsol+U single point with band energies, 2 runs (18 atoms, 60 k-points, spin-polarised): 1.8 min (bands at 71 k-points) and 2.0 min (bands at 14 k-points) on 16 vCPUs (Intel Xeon).", "PBEsol+U DFPT permittivity and Born charges with their ground state (18 atoms, 24 k-points, 96-point k-mesh for the field's response in a reduced basis, spin-polarised): 12 min on 16 vCPUs (Intel Xeon).", "phonopy, phonon spectrum and thermal properties from given force constants (18 atoms): 13 s on 4 vCPUs (Intel Xeon).", "Together these used 2668 vCPU-hours."]}}